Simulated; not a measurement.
{"formula": "Sc6CuSn2", "space_group": "P-62m", "property": "electric field gradients and quadrupole couplings", "method": {"name": "r²SCAN", "program": "dft", "known_error": "In our tests on 74 crystals, none a known magnet or with a U, 83 quadrupole couplings lay typically 10% from the measured ones, but small ones can be far off, and in four salts with nearly degenerate d orbitals Fe's Mössbauer splittings were mostly 1.6 to 3 times too large."}, "notes": ["The gradients are for atoms at rest. Vzz is the tensor's principal value of largest size. A coupling is the size of eQVzz/h, for the isotope's tabulated quadrupole moment Q (Stone, IAEA, INDC(NDS)-0833, 2021). A site's number counts its element's sites in the structure's order.", "Spin–orbit coupling is left out, which can move the gradients at and beside Sn. In our tests it moved some heavy elements' by next to nothing, and Bi's in Bi₂Se₃ by over half.", "The gradients are those of the magnetic state, whose order, uneven filling of the orbitals or slight distortion can give a site a gradient or an asymmetry that the structure's symmetry forbids. Where it makes a site's atoms differ, the largest is given. An NQR line leaves out the hyperfine field of that order, which would split it.", "The remaining notes are on the crystal's structure and ground state.", "r²SCAN can give a metal moments that are too large, or that the real one lacks, and can choose the wrong order."], "caution": "Some of these results are doubtful; see the notes after them.", "values": {"sites": {"Sc1": {"Vzz_1e21_V_per_m2": 0.79, "asymmetry": 0.63, "isotope": "45Sc", "quadrupole_coupling_size_MHz": 4.22, "highest_NQR_line_MHz": 0.868}, "Sc2": {"Vzz_1e21_V_per_m2": -1.18, "asymmetry": 0.39, "isotope": "45Sc", "quadrupole_coupling_size_MHz": 6.26, "highest_NQR_line_MHz": 1.32}, "Cu": {"Vzz_1e21_V_per_m2": 5.03, "asymmetry": 0.0, "Vzz_axis": "along c", "isotope": "63Cu", "quadrupole_coupling_size_MHz": 26.8, "highest_NQR_line_MHz": 13.4}, "Sn": {"Vzz_1e21_V_per_m2": 11.6, "asymmetry": 0.0}}}, "structure": {"cell": {"a": 7.863, "c": 3.772}, "sites": [["Sc", "3f", 0.4, 0, 0], ["Sc", "3g", 0.7571, 0, 0.5], ["Cu", "1a", 0, 0, 0], ["Sn", "2d", "1/3", "2/3", 0.5]], "relaxed_in": "r²SCAN", "starting_structure": "a calculated one from the Alexandria database"}, "ground_state": {"method": "r²SCAN", "program": "dft", "energy_above_hull_meV_per_atom": 27, "magnetic_order": "ferromagnetic"}, "notes_on_the_results": {"notes": ["By Löwdin's projections, Cu's d orbitals hold 9.63 electrons, and dxy + dx²−y² − (dxz + dyz)/2 − dz² is +0.03, with z along the axis of Vzz. These counts move charge from anions to cations, so they compare only between sites with like neighbours, and to about 0.03 electron. A positive imbalance makes Vzz more positive, but uneven p orbitals, which aren't counted, often outweigh it.", "At Sc1, Sc2 and Sn, a coarser mesh of k-points may change the gradient by up to a quarter, or by 0.04 × 10²¹ V/m² where it is small."]}, "run_times": {"this_property": ["r²SCAN single point with electric field gradients, 2 runs (9 atoms, spin-polarised): 42 s (1,088 k-points) and 82 s (2,662 k-points) on 16 vCPUs (AMD EPYC).", "r²SCAN single point (9 atoms, 624 k-points, spin-polarised): 3.0 min on 4 vCPUs (AMD EPYC).", "Together these used 45 vCPU-minutes."]}}